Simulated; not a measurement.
{"formula": "Na2RhP2", "space_group": "P4/mbm", "property": "Bader charges", "method": {"name": "r²SCAN, with Bader's analysis of the density", "program": "our DFT code", "known_error": "In our tests on over 100 crystals, our DFT code's and VASP's mean charges of an element differed by 0.01 e in the median, and by about 0.3 e at most, in perchlorates, where our DFT code's match a calculation with all the electrons."}, "notes": ["A Bader charge is not an oxidation state: in a salt it's usually smaller, and in an alloy it also counts how the atoms share the space.", "Our own script averages the atoms' charges, and gives any maximum of the density on a bond between two like atoms of a non-metal or metalloid to those atoms.", "Electrons between the atoms, as in an electride, count as an atom's unless the density has a maximum there."], "structure": {"cell": {"a": 5.994, "c": 4.741}, "sites": [["Na", "4g", 0.1812, 0.6812, 0], ["Rh", "2b", 0, 0, 0.5], ["P", "4h", 0.3693, 0.8693, 0.5]], "relaxed_in": "r²SCAN", "starting_structure": "a calculated one from the Open Quantum Materials Database"}, "values": {"mean_charges_e": {"Na": 0.81, "Rh": -0.41, "P": -0.6}, "mean_basin_volumes_Å3": {"Na": 8.9, "Rh": 23.5, "P": 21.9}}, "ground_state": {"method": "r²SCAN", "program": "our DFT code", "energy_above_hull_meV_per_atom": 0, "magnetic_order": "none"}, "run_times": {"this_property": ["Our DFT code, r²SCAN single point with Bader charges (10 atoms, 504 k-points): 27 s on 4 vCPUs (Intel Xeon)."]}}